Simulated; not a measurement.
{"formula": "Na4Ce3NpS8", "space_group": "R-3m", "property": "band gap", "method": {"name": "HSE06, without phonons or spin–orbit coupling", "program": "dft", "known_error": "We have no test on such magnets, and in our tests on four magnetic dioxides of actinides HSE06 missed the measured gap by 0.3 eV on average."}, "notes": ["Whether the gap is direct is left open, since the calculated cell is nearly 4 copies of a smaller one, whose bands it folds together.", "Spin–orbit coupling, which is left out, splits a partly filled f shell, and may change this gap markedly.", "The remaining notes are on the crystal's structure and ground state.", "r²SCAN leaves the 4f electron of trivalent Ce at the Fermi level, which can make an insulator a metal. A partly filled 4f shell has several states in r²SCAN, and a calculation can end in one that is up to 0.1 eV per atom above the lowest.", "A partly filled 5f shell has several states in r²SCAN, and a calculation can end in one that is up to 0.1 eV per atom above the lowest, with another gap and another ranking of the magnetic orders.", "The ground state's moments on neptunium are the spins alone, without the orbital moments that spin–orbit coupling brings. The real moments on neptunium, and their order, may be quite different, or they may vanish.", "r²SCAN puts the filled 5f levels of neptunium too high and the empty ones too low, so the real gap may be much wider than r²SCAN's.", "r²SCAN can choose the wrong magnetic order, or give one to a crystal that really has none."], "caution": "Some of these results are doubtful; see the notes after them.", "structure": {"cell": {"a": 8.308, "c": 19.836}, "sites": [["Na", "3a", 0, 0, 0], ["Na", "9e", 0.5, 0, 0], ["Ce", "9d", 0.5, 0, 0.5], ["Np", "3b", 0, 0, 0.5], ["S", "6c", 0, 0, 0.2453], ["S", "18h", 0.165, 0.835, 0.5778]], "relaxed_in": "r²SCAN", "starting_structure": "a calculated one from the Alexandria database"}, "values": {"band_gap_eV": 1.94, "gap_type": null, "least_direct_gap_eV": null, "band_gap_with_spin_orbit_eV": null}, "ground_state": {"method": "r²SCAN", "program": "dft", "energy_above_hull_meV_per_atom": 0, "band_gap_eV": 0.7, "band_gap_with_spin_orbit_eV": 0.64, "magnetic_order": "ferromagnetic", "kind_of_order_is_decided_in_this_method": false}, "notes_on_the_results": {"notes": ["HSE06's state is the lower of two that were found with the d or f orbitals filled differently, by 47 meV per atom.", "HSE06 with spin–orbit coupling isn't set up here for magnets. The change that the coupling makes in r²SCAN would leave a gap of 1.88 eV, but what it does to this partly filled shell there needn't hold in HSE06.", "The remaining notes are on the crystal's structure and ground state.", "The magnetic order is undecided, since the lowest states are too close to rank with confidence.", "The gap depends on the order: in r²SCAN and on the same k-points, another state, with opposed spins and no net moment, has a gap that is 0.11 eV wider.", "A run with spin–orbit coupling can settle in several states, so it was started both afresh and from the saved density of a run without the coupling. The start from the density gives the values with the coupling, since it ended 78 meV per Ce or Np atom below the fresh start, which had a gap of 0.24 eV. These starts can't rule out a still lower state. Each run that read the density was on the DFT code, and its time includes a repeat of the run that saved it."]}, "run_times": {"this_property": ["HSE06 single point with band energies, 2 runs (16 atoms, 3×3×3 k-mesh, bands at 3 k-points, spin-polarised): 5.3 to 6.8 min each on 16 vCPUs (Intel Xeon).", "PBEsol+U single point, 2 runs (16 atoms, 9 k-points, spin-polarised): 27 s to 4.0 min each on 4 vCPUs (Intel Xeon).", "PBEsol+U search for the lowest filling of the orbitals (16 atoms, 9 k-points, spin-polarised, light settings): 68 s on 4 vCPUs (Intel Xeon).", "Together these used 3.6 vCPU-hours."]}}